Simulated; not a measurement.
{"formula": "K3Pm2DyS6", "space_group": "C2/m", "property": "Bader charges", "method": {"name": "r²SCAN+rVV10, with Bader's analysis of the density", "program": "our DFT code", "known_error": "In our tests on ten compounds of lanthanides with 4f in the core, our DFT code's charge on the lanthanide was 0.03 to 0.08 e higher than VASP's, and no other element's differed by more."}, "notes": ["A Bader charge is not an oxidation state: in a salt it's usually smaller, and in an alloy it also counts how the atoms share the space.", "Our own script averages the atoms' charges, and gives any maximum of the density on a bond between two like atoms of a non-metal or metalloid to those atoms.", "The remaining notes are on the crystal's structure and ground state.", "Pm and Dy are calculated as trivalent, with their 4f electrons held in the core, so those moments and levels are left out. Their PAW files are pslibrary's, regenerated with an added f projector that was set by agreement with VASP.", "The gap in r²SCAN+rVV10 is usually too narrow, but the 4f levels that are left out, above all Pr's and Tb's, can really lie inside a wide gap, and make the real one narrower still."], "structure": {"cell": {"a": 7.098, "b": 12.295, "c": 7.653, "beta": 108.02}, "sites": [["K", "2a", 0, 0, 0], ["K", "4g", 0, 0.3324, 0], ["Pm", "4h", 0, 0.1665, 0.5], ["Dy", "2d", 0, 0.5, 0.5], ["S", "4i", 0.2431, 0, 0.7078], ["S", "8j", 0.2324, 0.3368, 0.7077]], "relaxed_in": "r²SCAN+rVV10", "starting_structure": "a calculated one from the Alexandria database"}, "values": {"mean_charges_e": {"K": 0.8, "Pm": 1.95, "Dy": 1.97, "S": -1.38}, "mean_basin_volumes_Å3": {"K": 20.8, "Pm": 18.4, "Dy": 15.9, "S": 33.7}}, "ground_state": {"method": "r²SCAN+rVV10", "program": "our DFT code", "energy_above_hull_meV_per_atom": 2, "magnetic_order_without_4f_moments": "none"}, "run_times": {"this_property": ["Our DFT code, r²SCAN+rVV10 single point with Bader charges (12 atoms, 135 k-points): 17 s on 16 vCPUs (Intel Xeon)."]}}